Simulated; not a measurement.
{"formula": "Ba2Ca3Ga2", "space_group": "C2/m", "property": "magnetic ground state among collinear orders", "method": {"name": "r²SCAN", "program": "dft", "known_error": "On metals with no moment on V to Ni or in an f shell in our tests, it told rightly whether a magnet has a net moment or is an antiferromagnet in 4 of 7, gave moments to 7 of 18 that have no magnetic order, and made weak magnets' moments several times too large. Its competing phases and elements may have used any of our builds. Put on one zero, their energies agreed within 0.13 meV per atom in nine of ten, but about one magnetic run in fifty ended in another state."}, "notes": ["The moments are spins alone, and a site's is that within a sphere whose radius is about 0.4 of its atom's shortest bond."], "caution": "Some of these results are doubtful; see the notes after them.", "values": {"magnetic_order": "antiferromagnetic", "kind_of_order_is_decided_in_this_method": true, "net_moment_μB_per_formula_unit": 0.0, "site_moments_μB": {"Ga": [0.16, -0.16]}, "list_of_orders": [{"order": "the ground state's order (spins opposed in all of the Ga–Ga pairs at 4.41 Å)", "energy_meV_per_magnetic_atom": -11.6}, {"order": "parallel spins on Ga", "energy_meV_per_magnetic_atom": 0}, {"order": "no moments", "energy_meV_per_magnetic_atom": 15.9}]}, "structure": {"cell": {"a": 12.312, "b": 5.194, "c": 8.705, "beta": 110.38}, "sites": [["Ba", "4i", 0.3595, 0, 0.1991], ["Ca", "2a", 0, 0, 0], ["Ca", "4i", 0.141, 0, 0.4361], ["Ga", "4i", 0.3484, 0, 0.7821]], "relaxed_in": "r²SCAN", "starting_structure": "a calculated one from the Alexandria database"}, "ground_state": {"method": "r²SCAN", "program": "dft", "energy_above_hull_meV_per_atom": 57}, "notes_on_the_results": {"notes": ["By their coarse meshes of k-points, the list's energies can be several meV off.", "Spins are opposed in all of the Ga–Ga pairs at 4.30 Å and in none at 5.19 Å. The spins form alternating (001) layers, 3.6 to 4.6 Å apart. DFT often gives a metal weak moments that the real one lacks, so this one's may not be real.", "This is the lowest state found from 13 collinear starts. The list's distances and energies, per Ga, are from rougher runs with fewer k-points, on the structure relaxed from parallel spins. With the two compared states relaxed and with the full k-points, this state lies 15.3 meV per Ga below the state whose large Ga spins are parallel."]}}